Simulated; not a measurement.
{"formula": "Mg4CoO5", "space_group": "P-1", "property": "altermagnetism and spin splitting", "method": {"name": "r²SCAN+U (U = 2.3 eV on Co)", "program": "dft", "known_error": "Its classing of a given order agreed with a second analysis for all 137 antiferromagnets in our tests, so it is as sure as the calculated order and structure."}, "notes": ["The remaining notes are on the crystal's structure and ground state.", "In our tests on oxides, the gap in r²SCAN with a U missed measured ones by 0.5 eV on average, and was about as often too wide as too narrow.", "r²SCAN+U can choose the wrong magnetic order, or give one to a crystal that really has none."], "values": {"is_altermagnet": false, "largest_spin_moment_within_a_sphere_μB": 2.61}, "structure": {"cell": {"a": 5.16, "b": 5.165, "c": 7.892, "alpha": 109.11, "beta": 102.65, "gamma": 99.5}, "sites": [["Mg", "1a", 0, 0, 0], ["Mg", "1f", 0.5, 0, 0.5], ["Mg", "2i", 0.1019, 0.2017, 0.6999], ["Mg", "2i", 0.2, 0.4002, 0.4], ["Mg", "2i", 0.3011, 0.6039, 0.1001], ["Co", "2i", 0.4, 0.7997, 0.8], ["O", "2i", 0.0457, 0.5986, 0.8507], ["O", "2i", 0.147, 0.799, 0.5468], ["O", "2i", 0.2454, 0.9982, 0.2502], ["O", "2i", 0.3474, 0.205, 0.9489], ["O", "2i", 0.4505, 0.3942, 0.6477]], "relaxed_in": "r²SCAN+U (U = 2.3 eV on Co)", "starting_structure": "a calculated one from the Open Quantum Materials Database"}, "ground_state": {"method": "r²SCAN+U", "program": "dft", "energy_above_hull_meV_per_atom": 2, "magnetic_order": "antiferromagnetic"}, "notes_on_the_results": {"notes": ["In the calculated order, spins are parallel out to 2.98 Å, and opposed in 3/7 of the Co–Co pairs at 5.16 Å and in all at 5.96 Å. The real crystal's pattern can be another.", "It isn't an altermagnet, since a translation takes one spin's atoms to the other's, which makes the two spins' bands the same at every k-point. None of the orders that were searched is one."]}}